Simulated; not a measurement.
{"formula": "Tl2AgBrCl3", "space_group": "Amm2", "property": "electric field gradients and quadrupole couplings", "method": {"name": "r²SCAN+rVV10", "program": "dft", "known_error": "In our tests on 74 crystals, none a known magnet or with a U, 83 quadrupole couplings lay typically 10% from the measured ones, but small ones can be far off, and in four salts with nearly degenerate d orbitals Fe's Mössbauer splittings were mostly 1.6 to 3 times too large."}, "notes": ["The gradients are for atoms at rest. Vzz is the tensor's principal value of largest size. A coupling is the size of eQVzz/h, for the isotope's tabulated quadrupole moment Q (Stone, IAEA, INDC(NDS)-0833, 2021). A site's number counts its element's sites in the structure's order.", "Spin–orbit coupling is left out, which can move the gradients at and beside Tl. In our tests it moved some heavy elements' by next to nothing, and Bi's in Bi₂Se₃ by over half.", "We haven't compared a gradient at Tl with measurement, so the known error doesn't cover it.", "The gradients are those of the magnetic state, whose order, uneven filling of the orbitals or slight distortion can give a site a gradient or an asymmetry that the structure's symmetry forbids. Where it makes a site's atoms differ, the largest is given. An NQR line leaves out the hyperfine field of that order, which would split it.", "The remaining notes are on the crystal's structure and ground state.", "Without a U, the gap in r²SCAN+rVV10 of a compound with moments on an open d shell can be several times too narrow.", "r²SCAN+rVV10 can choose the wrong magnetic order, or give one to a crystal that really has none."], "caution": "Some of these results are doubtful; see the notes after them.", "structure": {"cell": {"a": 4.069, "b": 10.519, "c": 10.141}, "sites": [["Tl", "4d", 0, 0.241, 0], ["Ag", "2b", 0.5, 0, 0.2525], ["Br", "2b", 0.5, 0, 0.5053], ["Cl", "2b", 0.5, 0, 0.01], ["Cl", "4e", 0.5, 0.2317, 0.2516]], "relaxed_in": "r²SCAN+rVV10", "starting_structure": "a calculated one from the Open Quantum Materials Database"}, "values": {"sites": {"Tl": {"Vzz_1e21_V_per_m2": 2.04, "asymmetry": 0.89}, "Ag": {"Vzz_1e21_V_per_m2": 6.28, "asymmetry": 0.14}, "Br": {"Vzz_1e21_V_per_m2": 31.9, "asymmetry": 0.01, "isotope": "79Br", "quadrupole_coupling_size_MHz": 238, "highest_NQR_line_MHz": 119}, "Cl1": {"Vzz_1e21_V_per_m2": 11.9, "asymmetry": 0.09, "Vzz_axis": "along c (towards a neighbouring Ag)", "isotope": "35Cl", "quadrupole_coupling_size_MHz": 23.5, "highest_NQR_line_MHz": 11.8}, "Cl2": {"Vzz_1e21_V_per_m2": 13.1, "asymmetry": 0.09, "Vzz_axis": "along b (towards a neighbouring Ag)", "isotope": "35Cl", "quadrupole_coupling_size_MHz": 25.9, "highest_NQR_line_MHz": 13.0}}}, "ground_state": {"method": "r²SCAN+rVV10", "program": "dft", "energy_above_hull_meV_per_atom": 83, "magnetic_order": "antiferromagnetic"}, "notes_on_the_results": {"notes": ["By Löwdin's projections, Cl1's p orbital along the axis of Vzz holds 1.72 electrons, and the two across it 1.86 each on average; Cl2's p orbital along the axis of Vzz holds 1.70 electrons, and the two across it 1.86 each on average. These counts move charge from anions to cations, so they compare only between sites with like neighbours, and to about 0.03 electron. In our tests an imbalance of under 0.2 electron followed the gradient poorly.", "Where the asymmetry is near 1, Vzz's sign and axis say little."]}, "run_times": {"this_property": ["r²SCAN+rVV10 single point with electric field gradients (14 atoms, 96 k-points, spin-polarised): 69 s on 16 vCPUs (Intel Xeon).", "r²SCAN+rVV10 single point (14 atoms, 96 k-points, spin-polarised): 48 s on 16 vCPUs (Intel Xeon).", "Together these used 31 vCPU-minutes."]}}